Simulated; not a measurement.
{"formula": "Cr", "space_group": "Im-3m", "property": "Bader charges", "method": {"name": "r²SCAN, with Bader's analysis of the density", "program": "our DFT code", "known_error": "In our tests on over 100 crystals, our DFT code's and VASP's mean charges of an element differed by 0.01 e in the median, and by about 0.3 e at most, in perchlorates, where our DFT code's match a calculation with all the electrons."}, "notes": ["A Bader charge is not an oxidation state: in a salt it's usually smaller, and in an alloy it also counts how the atoms share the space.", "Our own script averages the atoms' charges, and gives any maximum of the density on a bond between two like atoms of a non-metal or metalloid to those atoms.", "Electrons between the atoms, as in an electride, count as an atom's unless the density has a maximum there.", "The remaining notes are on the crystal's structure and ground state.", "r²SCAN can give a metal moments that are too large, or that the real one lacks, and can choose the wrong order.", "r²SCAN's large moments on Cr made several metals' volumes over 5% too large in our tests."], "caution": "The crystal's structure or ground state is in some doubt; see the notes after the results.", "structure": {"cell": {"a": 2.961}, "sites": [["Cr", "2a", 0, 0, 0]], "relaxed_in": "r²SCAN", "starting_structure": "a calculated one from the Open Quantum Materials Database"}, "values": {"mean_charges_e": {"Cr": 0.0}, "mean_basin_volumes_Å3": {"Cr": 13.0}}, "ground_state": {"method": "r²SCAN", "program": "our DFT code", "energy_above_hull_meV_per_atom": 0, "magnetic_order": "antiferromagnetic"}, "notes_on_the_results": {"notes": ["The remaining notes are on the crystal's structure and ground state.", "The crystal's relaxation began in space group R-3m with 1 atom in the primitive cell, and ended within 0.03 Å of the higher symmetry of space group Im-3m.", "Learned potentials relaxed some other structures of this formula and put them higher, and DFT didn't calculate them, so one may still be lower."]}, "run_times": {"this_property": ["Our DFT code, r²SCAN single point with Bader charges (2 atoms, 8,788 k-points, spin-polarised): 19 s on 4 vCPUs (Intel Xeon)."]}}